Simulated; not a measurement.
{"formula": "Y3PdGa3Si2", "space_group": "P-62m", "property": "optical response and colour of a metal", "method": {"name": "r²SCAN", "program": "dft", "known_error": "In our tests on 21 metals, its reflectance near 633 nm missed the measured one by 4 percentage points in the median, but by 19 to 28 in copper, TiN and AuAl₂, and in an earlier test by 38 in VN."}, "notes": ["The spectrum is that of independent particles, without local fields or spin–orbit coupling. The free electrons' damping isn't calculated, but taken as 0.1 eV. The transitions between bands are smeared by 0.1 eV, and their lifetimes, which would smooth peaks and dips, are left out.", "A reflectance is a flat surface's at normal incidence, and the colour is that of its mirror reflection in daylight. They and ε are means over polarisations. The film is free-standing and has that mean ε, and the sunlight is AM1.5G. The sphere is far smaller than the wavelength, and a value for a range is a mean over photon energy. The dip is the lowest clear local minimum from 390 to 750 nm, and its place is only rough.", "The lowest plasmon is taken as the first energy at which ε₁ rises through zero with an ε₂ under 2, or under 5 if that zero is sharp. The strongest peak of energy loss can lie far higher. Over 8 eV ε₁ often grazes zero, so the plasmon can be many eV wide, and another zero could have counted. Its energy hasn't been tested against measurement."], "values": {"unscreened_plasma_energy_of_free_electrons_eV": 3.45, "least_unscreened_plasma_energy_over_polarisations_eV": 3.09, "polarisation_of_plasmon_and_onset": "across c", "lowest_plasmon_eV": 14.78, "interband_onset_eV": null, "reflectance_percent": {"450 nm": 53, "550 nm": 49, "633 nm": 54, "650 nm": 53}, "permittivity_at_633_nm": {"ε1": 5.4, "ε2": 23}, "dip_in_reflectance": {"wavelength_nm": 540, "reflectance_percent": 49}, "interband_ε2": {"0.5 eV": 29, "0.75 eV": 22, "1 eV": 18, "1.25 eV": 22, "1.5 eV": 24, "2 eV": 23, "3 eV": 22, "5 eV": 8.8}, "colour_CIELAB": {"L*": 76, "a*": 4, "b*": -3, "C*": 5}, "sunlight_absorbed_by_an_opaque_piece_percent": 47, "daylight_through_a_10_nm_film_percent": 21, "width_of_hyperbolic_range_eV": 0.0, "absorption_of_a_small_sphere_in_water_um2_per_um3": {"400 to 700 nm": 11, "700 to 1350 nm": 4.6}, "mean_interband_ε2_from_800_to_2500_nm": 23}, "structure": {"cell": {"a": 6.889, "c": 4.225}, "sites": [["Y", "3f", 0.415, 0, 0], ["Pd", "1a", 0, 0, 0], ["Ga", "3g", 0.7589, 0, 0.5], ["Si", "2d", "1/3", "2/3", 0.5]], "relaxed_in": "r²SCAN", "starting_structure": "a calculated one from the Alexandria database"}, "ground_state": {"method": "r²SCAN", "program": "dft", "energy_above_hull_meV_per_atom": 84, "magnetic_order": "none"}, "notes_on_the_results": {"notes": ["The free electrons' plasma energy is 3.45 eV (3.6 across c and 3.1 along c). The plasmon is given for light polarised across c, where the crystal conducts best. That polarisation's ε₁ first rises through zero at 0.94 eV, but with an ε₂ of 18 that is too damped to count as a plasmon. The lowest zero that is sharp, or has little loss, is the plasmon at 14.78 eV.", "Up to 8 eV, the mean ε₂ of the transitions between bands has a local peak of 25 at 1.6 eV. For light polarised across c, the ε₂ of the transitions between bands is already over 1 at 0.3 eV, the lowest energy that is looked at, so no onset is given. A clear window, in which it stays under 1 just above the plasmon, is looked for only where the plasmon lies under 5 eV.", "At 633 nm, by axis, ε is 8.8 + 23i across c and −1.2 + 24i along c. Depending on the polarisation, it reflects 52% across c and 57% along c, a contrast of 5 points.", "The absorption of a small sphere of it in water has no strong, clear peak between 0.5 and 5 eV, but rises to 57 μm² per μm³ by 5 eV. The sphere's plasmon needs ε₁ near −3.5 and a small ε₂.", "From 2.89 eV to 4.02 eV, ε₁ is negative for one polarisation and positive for another, and that is the widest of several such stretches. But to count as hyperbolic it has to be larger in size than ε₂ in both, and no such range is 0.05 eV wide. Within that stretch it comes nearest at 3.28 eV, where ε is −8.6 + 15i across c and 4.3 + 11i along c."]}, "run_times": {"this_property": ["r²SCAN single point with independent-particle optics (9 atoms, 490 k-points, 122 bands, k·p interpolation between the k-points): 70 s on 4 vCPUs (AMD EPYC)."]}}